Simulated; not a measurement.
{"formula": "Ba5V3O12Cl", "space_group": "P6_3/m", "property": "orbital make-up of the electronic states", "method": {"name": "r²SCAN, with Löwdin's projections of the states", "program": "our DFT code", "known_error": "In our tests on 61 crystals, our DFT code and VASP agreed within 0.05 eV on a centre and 1 point on a share nine times in ten, but another choice of orbitals often changes a share by 10 to 60% of itself, and typically moves a centre by 0.1 eV, or by 0.3 for an early metal's d and 0.7 for a metal's p."}, "notes": ["Our DFT code projects the states on free atoms' orbitals, made orthogonal by Löwdin's method, and our own script averages over energy, so counts and shares are approximate.", "A shell's centre is the mean energy of the middle 80% of its filled states, over all its element's atoms, and its marks are the means around their 10% and 90% points. Its count includes its share of the bonds, so a formally empty shell has one too.", "What a shell has below the lowest energy that is counted, as in the 2s bands of N, O and F, is left out, so its count can be short.", "Energies are from the valence-band top, and states are counted down to −12 eV, or −17 for Ba 5p. A shell may have gaps between its marks, so its centre is a mean and needn't be a level. Weight in a distant band can pull a mark far out, and the centre too.", "The shares of the highest filled and the lowest empty state are means over any states that are degenerate with them. Those within 0.3 eV can differ, since a flatter band nearby can outweigh that state.", "The rest of the states lies in shells that aren't named, such as most elements' outer s, or in no orbital, as between the atoms. Most metals' empty p shells aren't projected on, so their neighbours' counts and shares take in part of that weight.", "The empty d shell of Ba is projected on for the shares, and not for the counts.", "The d shell of Ba is wide enough to take in part of the neighbours' states, so its weight in the filled states can be too high.", "These states are calculated without spin–orbit coupling, which would split Ba 5p.", "The remaining notes are on the crystal's structure and ground state.", "In our tests on thirteen oxides of pentavalent V, the gap in r²SCAN was from 13% narrower than the measured one to 30% wider, and more often wider."], "values": {"filled_shells": {"Ba 5p": {"electrons_per_atom": 5.9, "centre_eV": -9.92, "lower_mark_eV": -10.2, "upper_mark_eV": -9.1}, "V 3d": {"electrons_per_atom": 3.0, "centre_eV": -2.52, "lower_mark_eV": -2.9, "upper_mark_eV": -2.0}, "O 2p": {"electrons_per_atom": 5.0, "centre_eV": -1.48, "lower_mark_eV": -2.7, "upper_mark_eV": -0.2}, "Cl 3p": {"electrons_per_atom": 5.8, "centre_eV": -1.5, "lower_mark_eV": -2.2, "upper_mark_eV": -0.8}}, "shares_within_0.3_eV_of_the_valence_band_top_percent": {"O 2p": 93, "Cl 3p": 2, "Ba 5d": 2, "the rest": 2}, "shares_within_0.3_eV_of_the_conduction_band_bottom_percent": {"V 3d": 68, "O 2p": 24, "Ba 5d": 5, "the rest": 3}, "shares_of_the_highest_filled_state_percent": {"O 2p": 94, "Cl 3p": 2, "the rest": 3}, "shares_of_the_lowest_empty_state_percent": {"V 3d": 68, "O 2p": 19, "Ba 5d": 9, "the rest": 3}}, "structure": {"cell": {"a": 10.58, "c": 7.756}, "sites": [["Ba", "4f", "1/3", "2/3", 0.0013], ["Ba", "6h", 0.0101, 0.257, 0.25], ["V", "6h", 0.4058, 0.3706, 0.25], ["O", "6h", 0.1518, 0.6722, 0.25], ["O", "6h", 0.5306, 0.1239, 0.25], ["O", "12i", 0.0964, 0.3558, 0.5742], ["Cl", "2b", 0, 0, 0]], "relaxed_in": "r²SCAN", "starting_structure": "a measured one from the Crystallography Open Database"}, "ground_state": {"method": "r²SCAN", "program": "our DFT code", "energy_above_hull_meV_per_atom": 0, "magnetic_order": "none"}, "notes_on_the_results": {"notes": ["The highest energy at which Ba 5p holds most of the states is −9.53 eV, and the next band begins 6.35 eV above that."]}, "run_times": {"this_property": ["Our DFT code, r²SCAN single point with density of states, 2 runs (42 atoms, 36 k-points, 252-point k-mesh for the density of states): 70 to 79 s each on 16 vCPUs (AMD EPYC).", "Of these, the runs added for the analysis of the shells (methods run: r²SCAN) used 19 vCPU-minutes.", "Of these, the runs added for the analysis of the band edges (methods run: r²SCAN) used 21 vCPU-minutes.", "A calculation may also rest on runs that weren't added for it."]}}